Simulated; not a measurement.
{"formula": "ScZrNi4In2", "space_group": "P-6m2", "property": "relaxed structure and formation energy", "method": {"name": "r²SCAN", "program": "dft", "known_error": "On alloys and other crystals with few anions or none in our tests, it missed measured formation enthalpies by 0.05 eV per atom and volumes by 1.5% on average. Its competing phases and elements may have used any of our builds. Put on one zero, their energies agreed within 0.13 meV per atom in nine of ten, but about one magnetic run in fifty ended in another state."}, "notes": ["A learned potential took the relaxation's first steps, and DFT finished it. No distortion of lower symmetry was looked for, except any that an order of spins or orbitals brings, so the crystal may be unstable against one.", "The hull is built from a list of measured and predicted phases of these elements, in the same method. Most of those were relaxed by a learned potential and then loosely by DFT, which in a few left the potential's cell as it was.", "In our tests the cohesive energies of 22 transition metals missed by 0.4 eV per atom on average, and a compound carries its elements' errors in proportion.", "The states at the Fermi level are averaged over about 0.1 eV.", "A label such as Ni1 counts that element's sites, in the structure's order.", "Our list of phases has no other structure of this formula, so none was compared."], "values": {"formation_energy_eV_per_atom": -0.415, "energy_above_hull_meV_per_atom": 41, "cohesive_energy_eV_per_atom": 4.56, "band_gap_eV": 0.0, "states_at_fermi_level_per_eV_per_atom": 0.75, "unenhanced_sommerfeld_coefficient_mJ_per_K2_per_mol_of_atoms": 1.77, "density_g_per_cm3": 7.86, "volume_Å3_per_atom": 15.85, "magnetic_order": "none", "dimensions_of_bonding": 3, "is_polar": false, "nearest_neighbours_Å": {"Ni–Ni": 2.49, "Ni–In": 2.57, "Zr–Ni": 2.69, "Sc–Ni": 2.73}, "neighbours": {"Sc": "8 Ni (2 at 2.73 and 6 at 2.79 Å) and 6 In at 3.15 Å", "Zr": "8 Ni (2 at 2.69 and 6 at 2.77 Å) and 6 In at 3.20 Å", "Ni1": "4 Ni (1 at 2.49 and 3 at 2.87 Å), 3 In at 2.60 Å, 1 Sc at 2.73 Å and 3 Zr at 2.77 Å", "Ni2": "4 Ni (1 at 2.56 and 3 at 2.87 Å), 3 In at 2.57 Å, 1 Zr at 2.69 Å and 3 Sc at 2.79 Å", "In": "6 Ni (3 at 2.57 and 3 at 2.60 Å), 3 Sc at 3.15 Å and 3 Zr at 3.20 Å"}, "shortest_distances_of_other_pairs_Å": {"In–In": 3.88}, "lowest_mixture_of_other_formulas": [{"formula": "ZrNi4In", "space_group": "F-43m", "share_of_atoms": 0.45, "formation_energy_eV_per_atom": -0.382, "structure_is_from": "the Materials Project"}, {"formula": "Sc3Ni2In4", "space_group": "P-6", "share_of_atoms": 0.375, "formation_energy_eV_per_atom": -0.542, "structure_is_from": "our own calculations"}, {"formula": "ZrNi3", "space_group": "P6_3/mmc", "share_of_atoms": 0.133, "formation_energy_eV_per_atom": -0.441, "structure_is_from": "the Materials Project"}, {"formula": "Zr2Ni2In", "space_group": "P4/mbm", "share_of_atoms": 0.042, "formation_energy_eV_per_atom": -0.546, "structure_is_from": "the Materials Project"}], "energy_above_that_mixture_meV_per_atom": 41}, "structure": {"cell": {"a": 4.294, "c": 7.942}, "sites": [["Sc", "1a", 0, 0, 0], ["Zr", "1d", "1/3", "2/3", 0.5], ["Ni", "2g", 0, 0, 0.3431], ["Ni", "2h", "1/3", "2/3", 0.1612], ["In", "2i", "2/3", "1/3", 0.2445]], "relaxed_in": "r²SCAN", "before_relaxation": {"source": "a calculated one from the Open Quantum Materials Database", "space_group": "P-6m2", "cell": {"a": 4.33, "c": 7.95}, "sites": [["Sc", "1a", 0, 0, 0], ["Zr", "1d", "1/3", "2/3", 0.5], ["Ni", "2g", 0, 0, 0.3429], ["Ni", "2h", "1/3", "2/3", 0.1602], ["In", "2i", "2/3", "1/3", 0.2457]]}}, "notes_on_the_results": {"notes": ["The formation energy is relative to hcp Sc (ferromagnetic in r²SCAN, unlike the real metal; the moments lower that metal by about 40 meV per Sc atom), ω-Zr (lower in r²SCAN than its usual form), ferromagnetic fcc Ni and tetragonal In.", "No lower state came from starting with parallel or opposed spins."]}, "run_times": {"relaxation_and_ground_state": ["The learned potential PET-OMat, first guess at the structure, which DFT may not use (8 atoms): 7 s on 4 vCPUs (AMD EPYC).", "r²SCAN single point, 12 runs: from 6 s (8 atoms, 320 k-points, light settings) to 36 s (16 atoms, 192 k-points, spin-polarised, light settings) on 4 vCPUs (AMD EPYC), summing to 3.5 min.", "r²SCAN relaxation (8 atoms, 405 k-points, 4 steps): 18 s on 4 vCPUs (AMD EPYC).", "r²SCAN single point with band energies (8 atoms, 405 k-points, bands at 155 k-points): 34 s on 4 vCPUs (AMD EPYC).", "Together these used 18 vCPU-minutes."]}}